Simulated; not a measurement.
{"formula": "MgTlP", "space_group": "R-3m", "property": "relaxed structure and formation energy", "method": {"name": "r²SCAN+rVV10", "program": "our DFT code", "known_error": "On layered crystals in our tests, it missed measured formation enthalpies by 0.08 eV per atom and volumes by 1.9% on average. Its competing phases and elements may have used any of our builds. Put on one zero, their energies agreed within 0.13 meV per atom in nine of ten, but about one magnetic run in fifty ended in another state."}, "notes": ["A learned potential took the relaxation's first steps, and DFT finished it. No distortion of lower symmetry was looked for, except any that an order of spins or orbitals brings, so the crystal may be unstable against one.", "The values with spin–orbit coupling rest on a further run, with no atom moved. All the others leave it out. In our tests on six compounds, our DFT code and VASP differed by 0.01 eV per atom on average in the coupling's effect on the formation energy.", "The hull is built from a list of measured and predicted phases of these elements, in the same method. Most of those were relaxed by a learned potential and then loosely by DFT, which in a few left the potential's cell as it was.", "Without spin–orbit coupling, which lowers free atoms of Tl, Pb, Bi and Po, the cohesive energy is too high.", "The states at the Fermi level are averaged over about 0.1 eV.", "The formation energy is relative to hcp Mg, hcp Tl and black P (measured enthalpies usually start from red P or else from white P, which lies higher).", "Our list of phases has no other structure of this formula, so none was compared."], "structure": {"cell": {"a": 4.282, "c": 28.336}, "sites": [["Mg", "6c", 0, 0, 0.2006], ["Tl", "6c", 0, 0, 0.3781], ["P", "6c", 0, 0, 0.1076]], "relaxed_in": "r²SCAN+rVV10", "before_relaxation": {"source": "a calculated one from the Alexandria database", "space_group": "R-3m", "cell": {"a": 4.31, "c": 29.679}, "sites": [["Mg", "6c", 0, 0, 0.1991], ["Tl", "6c", 0, 0, 0.3825], ["P", "6c", 0, 0, 0.11]]}}, "values": {"formation_energy_eV_per_atom": -0.417, "energy_above_hull_meV_per_atom": 55, "cohesive_energy_eV_per_atom": 2.99, "band_gap_eV": 0.0, "states_at_fermi_level_per_eV_per_atom": 0.06, "unenhanced_sommerfeld_coefficient_mJ_per_K2_per_mol_of_atoms": 0.14, "density_g_per_cm3": 5.75, "volume_Å3_per_atom": 25.0, "magnetic_order": "none", "formation_energy_with_spin_orbit_eV_per_atom": -0.387, "band_gap_with_spin_orbit_eV": 0.0, "states_at_fermi_level_with_spin_orbit_per_eV_per_atom": 0.07, "dimensions_of_bonding": 2, "is_polar": false, "nearest_neighbours_Å": {"Mg–P": 2.57, "Tl–P": 3.05}, "neighbours": {"Mg": "4 P (3 at 2.57 and 1 at 2.63 Å), 3 Mg at 3.13 Å and 3 Tl at 3.51 Å [MgP₄ tetrahedron, angles 106 to 113°]", "Tl": "3 P at 3.05 Å, 3 Mg at 3.51 Å and 3 Tl at 3.54 Å", "P": "4 Mg (3 at 2.57 and 1 at 2.63 Å) and 3 Tl at 3.05 Å"}, "lowest_mixture_of_other_formulas": [{"formula": "Mg3P2", "space_group": "Ia-3", "share_of_atoms": 0.5, "formation_energy_eV_per_atom": -0.811, "structure_is_from": "the Materials Project"}, {"formula": "Tl", "share_of_atoms": 0.333}, {"formula": "MgP4", "space_group": "P2_1/c", "share_of_atoms": 0.167, "formation_energy_eV_per_atom": -0.398, "structure_is_from": "the Materials Project"}], "energy_above_that_mixture_meV_per_atom": 55}, "notes_on_the_results": {"notes": ["Through its 4 P, Mg shares edges with 3 Mg and 3 Tl, and corners with 6 Mg (Mg–P–Mg 113°) and 6 Tl. Through its 3 P, Tl shares edges with 3 Mg, and corners with 6 Mg and 6 Tl (Tl–P–Tl 89°).", "The strongest bonds, judged by their lengths, form layers, and the shortest contact between those is Tl–Tl at 3.54 Å.", "No moments survive from a start with parallel spins.", "It has no gap, as the valence and conduction bands overlap, by at least 0.35 eV.", "With spin–orbit coupling it has no gap, as the valence and conduction bands overlap by at least 0.39 eV. Without it there is none, as they overlap by at least 0.35 eV. The two overlaps come from different k-points, so a change in them needn't all be the coupling's."]}, "run_times": {"relaxation_and_ground_state": ["The learned potential PET-MAD, first guess at the structure, which DFT may not use (6 atoms): 13 s on 4 vCPUs (AMD EPYC).", "Our DFT code, r²SCAN+rVV10 single point, 3 runs (6 atoms): from 7 s (64 k-points, spin-polarised) to 11 s (256 k-points, spin-polarised, light settings) on 4 vCPUs (Intel Xeon), summing to 25 s.", "Our DFT code, r²SCAN+rVV10 relaxation, 3 runs (6 atoms): from 8 s (338 k-points, 2 steps) to 11 s (338 k-points, 8 steps) on 16 vCPUs (Intel Xeon), summing to 29 s.", "Our DFT code, r²SCAN+rVV10 single point with band energies, 2 runs (6 atoms, 392 k-points): 6 s (bands at 156 k-points) and 11 s (bands at 540 k-points) on 16 vCPUs (Intel Xeon).", "Our DFT code, r²SCAN+rVV10 single point with band energies (6 atoms, 392 k-points, bands at 9 k-points): 8 s on 4 vCPUs (Intel Xeon).", "Our DFT code, r²SCAN+rVV10 single point with density of states (6 atoms, 121 k-points, 968-point k-mesh for the density of states): 11 s on 4 vCPUs (Intel Xeon).", "Our DFT code, r²SCAN+rVV10+SOC single point with density of states (6 atoms, 121 k-points, 968-point k-mesh for the density of states): 13 s on 16 vCPUs (Intel Xeon).", "Our DFT code, r²SCAN+rVV10+SOC single point with band energies (6 atoms, 121 k-points, bands at 10 k-points): 4 s on 16 vCPUs (Intel Xeon).", "Together these used 21 vCPU-minutes."]}}